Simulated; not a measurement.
{"formula": "Rb3TlBr4", "space_group": "I4/mmm", "property": "spin–orbit splittings at the band edges", "method": {"name": "r²SCAN with spin–orbit coupling", "program": "dft", "known_error": "In our tests on 11 semiconductors with no atom heavier than tellurium, r²SCAN's split-off energies were typically 5% under the measured ones (in Carrier and Wei, arXiv:cond-mat/0403409), while its gaps are usually too narrow, and its spin splittings have had only one test against measurement (Sakano et al., arXiv:1205.3005)."}, "notes": ["The bands, and so the gap, were made self-consistent with spin–orbit coupling, with no atom moved.", "The crystal has an inversion, which with time reversal keeps every level twofold, so no band's spins are split.", "Coordinates of k are in the reciprocal axes of the conventional cell.", "The remaining notes are on the crystal's structure and ground state.", "Without spin–orbit coupling, the gap in r²SCAN+rVV10 of a halide of Tl or Pb is typically about 10% too narrow.", "With spin–orbit coupling a gap in r²SCAN+rVV10 is usually too narrow, so it needn't be nearer the real one than the gap without."], "structure": {"cell": {"a": 6.778, "c": 13.56}, "sites": [["Rb", "2a", 0, 0, 0], ["Rb", "4d", 0, 0.5, 0.25], ["Tl", "2b", 0, 0, 0.5], ["Br", "4c", 0, 0.5, 0], ["Br", "4e", 0, 0, 0.2543]], "relaxed_in": "r²SCAN+rVV10", "starting_structure": "a calculated one from the Alexandria database"}, "values": {"r²SCAN_gap_without_the_coupling_eV": 3.83, "r²SCAN_gap_with_the_coupling_eV": 3.22, "valence_top_at": "zone-boundary point k = (0.5, 0.5, 0.5)", "conduction_bottom_at": "zone-boundary point k = (0.5, 0.5, 0.5)", "valence_spin_splitting_meV": 0, "valence_spin_splitting_coefficient_α_eV_Å": 0, "conduction_spin_splitting_meV": 0, "conduction_spin_splitting_coefficient_α_eV_Å": 0}, "ground_state": {"method": "r²SCAN+rVV10", "program": "dft", "energy_above_hull_meV_per_atom": 11, "magnetic_order": "none"}, "notes_on_the_results": {"notes": ["Without the coupling, the conduction edge at the zone-boundary point k = (0.5, 0.5, 0) has three levels within 786 meV. With it, the second pair of levels there lies 934 meV higher than the first, and the third 1.45 eV higher. The closest fit to one threefold level has a split-off energy of 1.06 eV. That doesn't count as a value, since levels so far apart may be unrelated, and fit by chance.", "Without the coupling, the valence edge isn't a threefold level that lies clear of the other bands, so it gets no split-off energy."]}, "run_times": {"this_property": ["r²SCAN single point, 2 runs (8 atoms): 5 s (32 k-points) and 9 s (147 k-points) on 4 vCPUs.", "r²SCAN single point with band energies, 2 runs (8 atoms, 32 k-points): 8 s (bands at 18 k-points) and 16 s (bands at 41 k-points) on 4 vCPUs.", "r²SCAN+SOC single point with band energies (8 atoms, 32 k-points, with a search for the band edges over many further k-points): 17 s on 16 vCPUs (Intel Xeon).", "Together these used 7.1 vCPU-minutes."]}}